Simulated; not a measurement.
{"formula": "Sr6NiGa", "space_group": "Amm2", "property": "orbital make-up of the electronic states", "method": {"name": "r²SCAN, with Löwdin's projections of the states", "program": "our DFT code", "known_error": "In our tests on 61 crystals, our DFT code and VASP agreed within 0.05 eV on a centre and 1 point on a share nine times in ten, but another choice of orbitals often changes a share by 10 to 60% of itself, and typically moves a centre by 0.1 eV, or by 0.3 for an early metal's d and 0.7 for a metal's p."}, "notes": ["Our DFT code projects the states on free atoms' orbitals, made orthogonal by Löwdin's method, and our own script averages over energy, so counts and shares are approximate.", "A shell's centre is the mean energy of the middle 80% of its filled states, over all its element's atoms, and its marks are the means around their 10% and 90% points. Its count includes its share of the bonds, so a formally empty shell has one too.", "Energies are from the Fermi level, and states are counted down to −12 eV, or −17 for Ga 4s and Ga 4p. A shell may have gaps between its marks, so its centre is a mean and needn't be a level. Weight in a distant band can pull a mark far out, and the centre too.", "Densities of states are of both spins, and are converged to about 5%, except beside narrow peaks and in dips. Those at the Fermi level are averaged over about 0.1 eV, so beside a steep edge they take in its tail.", "The rest of the states lies in shells that aren't named, such as most elements' outer s, or in no orbital, as between the atoms. Most metals' empty p shells aren't projected on, so their neighbours' counts and shares take in part of that weight.", "The empty d shell of Sr is projected on for the shares, and not for the counts.", "The d shell of Sr is wide enough to take in part of the neighbours' states, so its weight at the Fermi level can be too high.", "The remaining notes are on the crystal's structure and ground state.", "r²SCAN can give a metal moments that are too large, or that the real one lacks, and can choose the wrong order."], "caution": "The crystal's structure or ground state is in some doubt; see the notes after the results.", "values": {"filled_shells": {"Ni 3d": {"electrons_per_atom": 9.1, "centre_eV": -1.61, "lower_mark_eV": -2.2, "upper_mark_eV": -1.0}, "Ga 4s": {"electrons_per_atom": 1.7, "centre_eV": -6.12, "lower_mark_eV": -7.1, "upper_mark_eV": -2.0}, "Ga 4p": {"electrons_per_atom": 3.2, "centre_eV": -1.83, "lower_mark_eV": -3.2, "upper_mark_eV": -0.3}}, "states_at_the_fermi_level_per_eV_per_atom": 0.79, "mean_states_per_eV_per_atom_in_ranges_from_the_fermi_level": {"−1.5 to 0 eV": 0.92, "−0.3 to 0 eV": 0.8, "0 to 0.3 eV": 0.88, "0 to 1.5 eV": 1.2}, "shares_at_the_fermi_level_percent": {"Sr 4d": 63, "Ga 4p": 11, "Ni 3d": 8, "the rest": 18}, "states_at_the_fermi_level_per_eV_per_atom_of_its_element": {"Sr 4d": 0.67, "Ni 3d": 0.52, "Ga 4s": 0.023, "Ga 4p": 0.68}}, "structure": {"cell": {"a": 4.201, "b": 12.111, "c": 13.516}, "sites": [["Sr", "2a", 0, 0, 0], ["Sr", "2b", 0.5, 0, 0.2684], ["Sr", "4d", 0, 0.2121, 0.7993], ["Sr", "4e", 0.5, 0.159, 0.5575], ["Ni", "2a", 0, 0, 0.6908], ["Ga", "2b", 0.5, 0, 0.7716]], "relaxed_in": "r²SCAN", "starting_structure": "a calculated one from the Alexandria database"}, "ground_state": {"method": "r²SCAN", "program": "our DFT code", "energy_above_hull_meV_per_atom": 84, "magnetic_order": "antiferromagnetic"}, "notes_on_the_results": {"notes": ["Within 1.5 eV of the Fermi level the density of states, per eV and atom and averaged over about 0.1 eV, is highest (1.71) at the lower end of that range. Within 1.5 eV of the Fermi level it is lowest (0.63) at −0.65 eV.", "The remaining notes are on the crystal's structure and ground state.", "In its magnetic order, a distortion shifts atoms by up to 0.02 Å, which is averaged out in the structure that is given."]}, "run_times": {"this_property": ["Our DFT code, r²SCAN single point with density of states, 6 runs (16 atoms, 512-point k-mesh for the density of states, spin-polarised): from 22 min to 96 min (both of those: 108 k-points) on 16 vCPUs (AMD EPYC), summing to 4.7 h.", "Our DFT code, r²SCAN single point with density of states, 2 runs (16 atoms, 234 k-points, 512-point k-mesh for the density of states, spin-polarised): 35 to 36 min each on 32 vCPUs (AMD EPYC).", "Our DFT code, r²SCAN single point with density of states, with its SCF unconverged, 2 runs (16 atoms, 234 k-points, 512-point k-mesh for the density of states, spin-polarised): 26 to 35 min each on 16 vCPUs (AMD EPYC).", "Together these used 129 vCPU-hours.", "Of these, the runs added for the analysis of the shells (methods run: r²SCAN) used 66 vCPU-hours.", "Of these, the runs added for the analysis of the Fermi level (methods run: r²SCAN) used 62 vCPU-hours.", "A calculation may also rest on runs that weren't added for it."]}}